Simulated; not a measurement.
{"series": "A free film of rutile (P4₂/mnm) GeO2 with (100) faces, 6 layers of cations thick, in a 2×2 cell, at its crystal's own lattice, with n × (H2O taken up) on each face of the cell", "what_changes": "the number n", "about": "These values are gathered from the members' own records, and the series may have further members that aren't given here. A pair of members is compared in the methods that have both. The methods disagree on it if two put it in opposite orders, each by more than any stated margin, and it's otherwise too close to tell if one is within that margin. Signs are counted likewise. A percentage is null where the mean size is within the margin. Agreement between methods doesn't show that they're right.", "quantities": [{"quantity": "the mean surface energy of its two faces, against free H2O at 0 K, in J/m²", "methods_and_checks": ["Single points, in VASP unless another code is named, on r²SCAN+rVV10 structures that the learned potential PET-MAD searched, at 0 K with static nuclei. One-shot HSE06 is HSE06's energy and levels on r²SCAN+rVV10's orbitals, without self-consistency. r²SCAN+rVV10's adsorption energies of water, with no vibrations, against 10 heats measured on oxides' powders: 39% off on average (our mark is 25%), and 10 are too large in size; the changes between them are 59% off (mark 50%), and 26 of 33 go the right way. This missed our marks. r²SCAN+rVV10's adsorption energies of water and ammonia, with no vibrations, against 6 from thermal desorption off single faces of TiO2 and MgO: 24% off on average (our mark is 25%), and 5 are too large in size; the changes between them are 40% off (mark 50%), and 6 of 6 go the right way. This met our marks. r²SCAN+rVV10's surface energies with water, against 7 measured on powders: 62% off on average (our mark is 25%), and 0 are too large in size; the changes between them are 92% off (mark 50%), and 13 of 17 go the right way. This missed our marks. A search with twice the effort, from another seed, found a lower form, by over 0.02 J/m², in 3 of 34 films with an ending or moved ions that keep their phase. The largest gain was 0.09 J/m², or 8% of their mean surface energy. The records give the forms so found, but a film with no such start may have missed as much."], "members": [{"member": "n = 3", "r²SCAN+rVV10": 0.224, "r²SCAN": 0.112, "PBEsol": -0.06, "LDA": -0.183, "one-shot HSE06": 0.169}, {"member": "n = 5", "note": "Some of its molecules are on no cation, and its levels depend on how those are turned, so they aren't compared.", "r²SCAN+rVV10": -0.365, "r²SCAN": -0.376, "PBEsol": -0.53, "LDA": -0.965, "one-shot HSE06": -0.229}], "agreement": {"margin": 0.02, "all methods": {"on_each_member's_sign": {"agree": 1, "disagree": 1}, "on_each_pair's_order": {"agree": 1, "disagree": 0}}, "r²SCAN against r²SCAN+rVV10": {"on_each_member's_sign": {"agree": 2, "disagree": 0}, "on_each_pair's_order": {"agree": 1, "disagree": 0}, "mean_difference": -0.0615, "mean_absolute_difference_as_percent_of_the_mean_size": 20.9, "mean_absolute_difference_in_changes_between_members_as_percent_of_their_mean_size": 17.1}, "PBEsol against r²SCAN+rVV10": {"on_each_member's_sign": {"agree": 1, "disagree": 1}, "on_each_pair's_order": {"agree": 1, "disagree": 0}, "mean_difference": -0.225, "mean_absolute_difference_as_percent_of_the_mean_size": 76.2, "mean_absolute_difference_in_changes_between_members_as_percent_of_their_mean_size": 20.2}, "LDA against r²SCAN+rVV10": {"on_each_member's_sign": {"agree": 1, "disagree": 1}, "on_each_pair's_order": {"agree": 1, "disagree": 0}, "mean_difference": -0.504, "mean_absolute_difference_as_percent_of_the_mean_size": 171.0, "mean_absolute_difference_in_changes_between_members_as_percent_of_their_mean_size": 32.8}, "one-shot HSE06 against r²SCAN+rVV10": {"on_each_member's_sign": {"agree": 2, "disagree": 0}, "on_each_pair's_order": {"agree": 1, "disagree": 0}, "mean_difference": 0.0405, "mean_absolute_difference_as_percent_of_the_mean_size": 32.4, "mean_absolute_difference_in_changes_between_members_as_percent_of_their_mean_size": 32.4}}}, {"quantity": "the film's energy over the compound's usual crystal, against free H2O at 0 K, in meV per cation", "methods_and_checks": ["Single points, in VASP unless another code is named, on r²SCAN+rVV10 structures that the learned potential PET-MAD searched, at 0 K with static nuclei. One-shot HSE06 is HSE06's energy and levels on r²SCAN+rVV10's orbitals, without self-consistency. r²SCAN+rVV10's adsorption energies of water, with no vibrations, against 10 heats measured on oxides' powders: 39% off on average (our mark is 25%), and 10 are too large in size; the changes between them are 59% off (mark 50%), and 26 of 33 go the right way. This missed our marks. r²SCAN+rVV10's adsorption energies of water and ammonia, with no vibrations, against 6 from thermal desorption off single faces of TiO2 and MgO: 24% off on average (our mark is 25%), and 5 are too large in size; the changes between them are 40% off (mark 50%), and 6 of 6 go the right way. This met our marks. r²SCAN+rVV10's surface energies with water, against 7 measured on powders: 62% off on average (our mark is 25%), and 0 are too large in size; the changes between them are 92% off (mark 50%), and 13 of 17 go the right way. This missed our marks. A search with twice the effort, from another seed, found a lower form, by over 0.02 J/m², in 3 of 34 films with an ending or moved ions that keep their phase. The largest gain was 0.09 J/m², or 8% of their mean surface energy. The records give the forms so found, but a film with no such start may have missed as much."], "members": [{"member": "n = 3", "r²SCAN+rVV10": 58.9, "r²SCAN": 29.4, "PBEsol": -15.7, "LDA": -48.2, "one-shot HSE06": 44.6}, {"member": "n = 5", "note": "Some of its molecules are on no cation, and its levels depend on how those are turned, so they aren't compared.", "r²SCAN+rVV10": -96.1, "r²SCAN": -99.0, "PBEsol": -139.5, "LDA": -254.2, "one-shot HSE06": -60.4}], "agreement": {"margin": 3.0, "all methods": {"on_each_member's_sign": {"agree": 1, "disagree": 1}, "on_each_pair's_order": {"agree": 1, "disagree": 0}}, "r²SCAN against r²SCAN+rVV10": {"on_each_member's_sign": {"agree": 2, "disagree": 0}, "on_each_pair's_order": {"agree": 1, "disagree": 0}, "mean_difference": -16.2, "mean_absolute_difference_as_percent_of_the_mean_size": 20.9, "mean_absolute_difference_in_changes_between_members_as_percent_of_their_mean_size": 17.2}, "PBEsol against r²SCAN+rVV10": {"on_each_member's_sign": {"agree": 1, "disagree": 1}, "on_each_pair's_order": {"agree": 1, "disagree": 0}, "mean_difference": -59.0, "mean_absolute_difference_as_percent_of_the_mean_size": 76.1, "mean_absolute_difference_in_changes_between_members_as_percent_of_their_mean_size": 20.1}, "LDA against r²SCAN+rVV10": {"on_each_member's_sign": {"agree": 1, "disagree": 1}, "on_each_pair's_order": {"agree": 1, "disagree": 0}, "mean_difference": -133.0, "mean_absolute_difference_as_percent_of_the_mean_size": 171.1, "mean_absolute_difference_in_changes_between_members_as_percent_of_their_mean_size": 32.9}, "one-shot HSE06 against r²SCAN+rVV10": {"on_each_member's_sign": {"agree": 2, "disagree": 0}, "on_each_pair's_order": {"agree": 1, "disagree": 0}, "mean_difference": 10.7, "mean_absolute_difference_as_percent_of_the_mean_size": 32.3, "mean_absolute_difference_in_changes_between_members_as_percent_of_their_mean_size": 32.3}}}, {"quantity": "the energy of the change from the bare film, against free H2O at 0 K, in eV for each (H2O taken up)", "methods_and_checks": ["Single points, in VASP unless another code is named, on r²SCAN+rVV10 structures that the learned potential PET-MAD searched, at 0 K with static nuclei. One-shot HSE06 is HSE06's energy and levels on r²SCAN+rVV10's orbitals, without self-consistency. r²SCAN+rVV10's adsorption energies of water, with no vibrations, against 10 heats measured on oxides' powders: 39% off on average (our mark is 25%), and 10 are too large in size; the changes between them are 59% off (mark 50%), and 26 of 33 go the right way. This missed our marks. r²SCAN+rVV10's adsorption energies of water and ammonia, with no vibrations, against 6 from thermal desorption off single faces of TiO2 and MgO: 24% off on average (our mark is 25%), and 5 are too large in size; the changes between them are 40% off (mark 50%), and 6 of 6 go the right way. This met our marks. r²SCAN+rVV10's surface energies with water, against 7 measured on powders: 62% off on average (our mark is 25%), and 0 are too large in size; the changes between them are 92% off (mark 50%), and 13 of 17 go the right way. This missed our marks. A search with twice the effort, from another seed, found a lower form, by over 0.02 J/m², in 3 of 34 films with an ending or moved ions that keep their phase. The largest gain was 0.09 J/m², or 8% of their mean surface energy. The records give the forms so found, but a film with no such start may have missed as much."], "members": [{"member": "n = 3", "r²SCAN+rVV10": -1.318, "r²SCAN": -1.14, "PBEsol": -1.152, "LDA": -1.636, "one-shot HSE06": -0.92}, {"member": "n = 5", "note": "Some of its molecules are on no cation, and its levels depend on how those are turned, so they aren't compared.", "r²SCAN+rVV10": -1.163, "r²SCAN": -0.992, "PBEsol": -0.989, "LDA": -1.476, "one-shot HSE06": -0.804}], "agreement": {"margin": 0.03, "all methods": {"on_each_member's_sign": {"agree": 2, "disagree": 0}, "on_each_pair's_order": {"agree": 1, "disagree": 0}}, "r²SCAN against r²SCAN+rVV10": {"on_each_member's_sign": {"agree": 2, "disagree": 0}, "on_each_pair's_order": {"agree": 1, "disagree": 0}, "mean_difference": 0.175, "mean_absolute_difference_as_percent_of_the_mean_size": 14.1, "mean_absolute_difference_in_changes_between_members_as_percent_of_their_mean_size": 4.5}, "PBEsol against r²SCAN+rVV10": {"on_each_member's_sign": {"agree": 2, "disagree": 0}, "on_each_pair's_order": {"agree": 1, "disagree": 0}, "mean_difference": 0.17, "mean_absolute_difference_as_percent_of_the_mean_size": 13.7, "mean_absolute_difference_in_changes_between_members_as_percent_of_their_mean_size": 5.2}, "LDA against r²SCAN+rVV10": {"on_each_member's_sign": {"agree": 2, "disagree": 0}, "on_each_pair's_order": {"agree": 1, "disagree": 0}, "mean_difference": -0.315, "mean_absolute_difference_as_percent_of_the_mean_size": 25.4, "mean_absolute_difference_in_changes_between_members_as_percent_of_their_mean_size": 3.2}, "one-shot HSE06 against r²SCAN+rVV10": {"on_each_member's_sign": {"agree": 2, "disagree": 0}, "on_each_pair's_order": {"agree": 1, "disagree": 0}, "mean_difference": 0.379, "mean_absolute_difference_as_percent_of_the_mean_size": 30.5, "mean_absolute_difference_in_changes_between_members_as_percent_of_their_mean_size": 25.2}}}, {"quantity": "the mean surface stress, in N/m", "methods_and_checks": ["Single points, in VASP unless another code is named, on r²SCAN+rVV10 structures that the learned potential PET-MAD searched, at 0 K with static nuclei. One-shot HSE06 is HSE06's energy and levels on r²SCAN+rVV10's orbitals, without self-consistency. It hasn't been checked against measurements. A search with twice the effort, from another seed, found a lower form, by over 0.02 J/m², in 3 of 34 films with an ending or moved ions that keep their phase. The largest gain was 0.09 J/m², or 8% of their mean surface energy. The records give the forms so found, but a film with no such start may have missed as much."], "members": [{"member": "n = 3", "r²SCAN+rVV10": 1.71}, {"member": "n = 5", "note": "Some of its molecules are on no cation, and its levels depend on how those are turned, so they aren't compared.", "r²SCAN+rVV10": -1.55}]}]}